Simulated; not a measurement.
{"formula": "Mn4GaAl", "space_group": "P-1", "property": "magnetic moments under pressure", "method": {"name": "r²SCAN, from cells of slightly less and more volume with the shape and atoms relaxed, at 0 K", "program": "dft", "known_error": "In our tests of r²SCAN on three strongly magnetic metals, the net moment's fall with pressure was within 12% of the measured one in two of them, but three times too small in YFe₂, and in 29 crystals whose d ln m/d ln V was 1 or more, another meta-GGA found no magnetic order in half, and typically differed by a factor of two in the rest."}, "notes": ["r²SCAN can give V, Cr or Mn moments that are too large, or that the real metal lacks, and may then make it far too soft. In one test, on ten metals in which a third or more of the atoms were of those elements and had at least 1 μB, three bulk moduli were 24 to 43% below the measured ones, and the rest within 18%.", "The remaining notes are on the crystal's structure and ground state.", "r²SCAN can give a metal moments that are too large, or that the real one lacks, and can choose the wrong order.", "r²SCAN's large moments on Mn made several metals' volumes over 5% too large in our tests."], "values": {"log_moment_slope_with_log_volume": 0.77, "hydrostatic_bulk_modulus_GPa": 83.7}, "structure": {"cell": {"a": 4.478, "b": 4.829, "c": 4.834, "alpha": 95.97, "beta": 105.21, "gamma": 117.47}, "sites": [["Mn", "2i", 0.1708, 0.8394, 0.5019], ["Mn", "2i", 0.3268, 0.6617, 0.9913], ["Ga", "1a", 0, 0, 0], ["Al", "1h", 0.5, 0.5, 0.5]], "relaxed_in": "r²SCAN", "starting_structure": "a calculated one from the Alexandria database"}, "ground_state": {"method": "r²SCAN", "program": "dft", "energy_above_hull_meV_per_atom": 33, "magnetic_order": "antiferromagnetic"}, "notes_on_the_results": {"notes": ["With 2% less and more volume (steps of 0.02 in ln V), and the shape and atoms relaxed, in the same magnetic order, the pressure changes by +1.73 and −1.62 GPa, which is a bulk modulus of 83.7 GPa. Each 1% of volume changes a by 0.28%, b by 0.35% and c by 0.37%, and the angles too.", "The integral of the spin density's size, which is 2.58 μB per atom, changes by −1.59% when squeezed and by +1.51% when stretched, so d ln m/d ln V is 0.77.", "The remaining notes are on the crystal's structure and ground state.", "The crystal's relaxation began in space group Cmmm with 6 atoms in the primitive cell, and didn't keep that symmetry."]}, "run_times": {"this_property": ["r²SCAN relaxation in a fixed cell, 9 runs (12 atoms, 528 k-points, spin-polarised): from 32 s (1 step) to 61 s (3 steps) on 16 vCPUs (AMD EPYC), summing to 7.3 min."]}}